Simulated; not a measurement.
{"formula": "PbS", "space_group": "Pnma", "property": "lattice thermal conductivity", "of": {"temperature_K": 600}, "method": {"name": "the phonons' Boltzmann equation with three-phonon, four-phonon and isotope scattering, and wave-like tunnelling between branches, on forces from r²SCAN+rVV10", "program": "The DFT code, phono3py 4.13 and FourPhonon 1.3, with our own scripts for the force constants", "known_error": "In our tests near 300 K, some in PBEsol, crystals that were too anharmonic for this method or had imaginary modes came out at 0.3 to 4 times the measured value."}, "notes": ["Wavevectors q are in the reciprocal axes of the conventional cell.", "The vibrations are calculated without spin–orbit coupling, which can shift them with such heavy atoms.", "The remaining notes are on the crystal's structure and ground state.", "Without spin–orbit coupling, the gap in r²SCAN+rVV10 of a compound of Pb, Bi or Po can be far wider than the real one, as it is in PbTe and Bi₂Te₃.", "With spin–orbit coupling a gap in r²SCAN+rVV10 is usually too narrow, so it needn't be nearer the real one than the gap without."], "caution": "Some of these results are doubtful; see the notes after them.", "values": {"conductivity_W_per_m_K": null}, "structure": {"cell": {"a": 11.773, "b": 4.202, "c": 4.236}, "sites": [["Pb", "4c", 0.1254, 0.25, 0.137], ["S", "4c", 0.3566, 0.25, 0.0793]], "relaxed_in": "r²SCAN+rVV10", "starting_structure": "a calculated one from the Materials Project"}, "ground_state": {"method": "r²SCAN+rVV10", "program": "dft", "energy_above_hull_meV_per_atom": 14, "magnetic_order": "none"}, "notes_on_the_results": {"notes": ["The conductivity isn't settled, since in displacements as large as thermal motion's at 600 K the cubic forces are 32.1% of the harmonic ones, and we trust force constants of the lattice at rest only up to 30%. The fitted force constants give no imaginary phonon.", "Its phonons' widths are on average 11.6% of their frequencies, where we trust this perturbation theory only up to 8%. Much of the heat would pass by tunnelling between modes, which this method overestimates in a crystal of weakly bound layers, chains or molecules. The solution itself came to 0.94 W/(m K), as a mean over directions. That and the figures below may be far off, and count as no values. In our tests, crystals that were too anharmonic mostly came out at 0.4 to 0.9 times their measured conductivities, but CuI at 4 times. The force constants were fitted to the forces in 140 randomly displaced supercells, with Born charges found by perturbation theory with r²SCAN.", "By direction, the solution came to 0.50 W/(m K) along a, 1.19 along b and 1.12 along c. The lowest isn't settled, since much of it is tunnelling between modes, which this method overestimates across weakly bound layers or chains.", "The heat capacity is 1.57 MJ/(m³ K). In displacements as large as classical thermal motion's, the cubic forces are 32% of the harmonic ones. The strongest bonds set that figure, which says little of a loosely held atom. Over all the modes, most of which carry little heat, the phonons' widths are on average 11.6% of their frequencies. Four-phonon collisions make 18% of the scattering of those that carry the heat.", "Half of the heat is carried by phonons below 37 cm⁻¹, and nine tenths below 170, in a spectrum that reaches 262. Half is carried by free paths of over 3.7 nm, in modes that hold 3.9% of the heat capacity. Half is carried by phonons that are faster than 1.5 km/s, and half by those that live longer than 2.9 ps. These medians follow whichever modes still carry the heat, so more scattering can raise them.", "By frequency, in steps of 20 cm⁻¹ from zero, the shares of the heat are 24, 28, 13, 11, 4, 0, 3, 6, 5 and 4%, with 4% above 200. By branch, counted from the lowest at each wavevector, the first 6 carry 22, 15, 9, 6, 4 and 2%, and the other 18 together 42%.", "These are the 8 modes with the largest shares of the heat on this mesh of 1,445 wavevectors, each with its number of equivalent wavevectors, its frequency, speed and lifetime, and their joint share: branch 3 at q = (0, 1/17, 0), ×2, 16 cm⁻¹, 3.3 km/s, 16 ps, 1.1%; branch 4 at q = (1/5, 1/17, 1/17), ×8, 26 cm⁻¹, 2.7 km/s, 6.0 ps, 1.0%; branch 1 at q = (1/5, 1/17, 2/17), ×8, 16 cm⁻¹, 2.1 km/s, 12 ps, 1.0%; branch 2 at q = (1/5, 0, 1/17), ×4, 13 cm⁻¹, 1.8 km/s, 22 ps, 0.9%; branch 3 at q = (0, 0, 1/17), ×2, 14 cm⁻¹, 2.8 km/s, 18 ps, 0.9%; branch 2 at q = (0, 1/17, 1/17), ×4, 8 cm⁻¹, 1.4 km/s, 37 ps, 0.8%; branch 1 at q = (1/5, 1/17, 0), ×4, 12 cm⁻¹, 1.9 km/s, 16 ps, 0.8%; branch 1 at q = (1/5, 0, 1/17), ×4, 13 cm⁻¹, 1.8 km/s, 18 ps, 0.8%. The modes nearest Γ also stand for the longer waves that the mesh misses, so their shares, and those of the lowest frequencies, depend on the mesh. The four-phonon rates are sampled at random, so the lifetime and share of a mode that is scattered mostly that way can be far off.", "It would be 18% higher without four-phonon scattering, the same with one isotope of each element, and 1% lower by relaxation times, which treat every collision as resisting the flow. Tunnelling between modes gives 23% of it, or 0.21 W/(m K), which is left out of the shares of the heat above. Our own correction for the longest sound waves, which phono3py's mesh samples poorly, gives 4% of the conductivity. In grains of 100 nm, whose walls scatter every phonon, it is 0.87 W/(m K), or 93% as much. Of the heat in those grains, tunnelling aside, half is carried below 43 cm⁻¹ and nine tenths below 173, and the lowest three branches carry 41%. Tunnelling isn't calculated again for the mean values without four-phonon scattering, with one isotope of each element and in grains, but is held at 0.21 W/(m K).", "By the fitted force constants, the lowest optical mode at Γ is 15 cm⁻¹, moving the atoms mostly along c, with 87% of its kinetic energy on Pb and 13% on S; and the lowest mode of the waves that double the cell, at q = (1/2, 0, 0), is 12 cm⁻¹, moving the atoms mostly along c, with 87% of its kinetic energy on Pb and 13% on S. Under 40 cm⁻¹ the fit can be off by tens of cm⁻¹, and can hide a weak instability.", "At 600 K its phonons are strongly damped. Heat then also shifts their frequencies, which is left out, and can change the value by a third or more.", "A separate calculation of its harmonic spectrum, by frozen waves, found no imaginary mode at its own wavevectors.", "The remaining notes are on the crystal's structure and ground state.", "Started from a learned potential's guess instead, DFT relaxes the crystal into another form, with space group Fm-3m and 26.22 Å³ per atom, which is 14 meV per atom lower.", "The crystal lies 14 meV per atom above another structure of this formula, a measured one (COD 9013402) in space group Fm-3m."]}, "run_times": {"this_property": ["Drawing of randomly displaced supercells: 1 s on 4 vCPUs (Intel Xeon).", "r²SCAN+rVV10 single point, 116 runs: from 5 s (32 atoms, 2×2×2 k-mesh) to 19 s (40 atoms, 18 k-points) on 16 vCPUs (AMD EPYC), summing to 19 min.", "r²SCAN+rVV10 single point, 28 runs (24 atoms, 12 k-points): 11 to 20 s each on 4 vCPUs (AMD EPYC), summing to 7.4 min.", "r²SCAN DFPT permittivity and Born charges with their ground state (8 atoms, 120 k-points, further k-points of its own for the field's response): 33 s on 16 vCPUs (AMD EPYC).", "phono3py and FourPhonon, phonon Boltzmann transport with three-phonon scattering and randomly sampled four-phonon processes, after a fit of force constants to given forces (8 atoms, 1,445 three-phonon q-points): 2.3 min on 16 vCPUs (AMD EPYC).", "Together these used 6.4 vCPU-hours."]}}